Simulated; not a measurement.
{"formula": "Tl2MgUSe4", "space_group": "P2/m", "property": "band gap", "method": {"name": "HSE06, without phonons or spin–orbit coupling", "program": "dft", "known_error": "We have no test on such magnets, and in our tests on four magnetic dioxides of actinides HSE06 missed the measured gap by 0.3 eV on average."}, "notes": ["Whether the gap is direct is judged in the zone of the magnetic cell, which is twice as large as the crystal's primitive cell and folds its bands.", "Spin–orbit coupling, which is left out, may narrow this gap.", "In our tests on 202 insulators with thallium, it took 0.15 eV off the gap in the median, and up to 1.0.", "HSE06 with spin–orbit coupling isn't set up here for magnets.", "The remaining notes are on the crystal's structure and ground state.", "A partly filled 5f shell has several states in r²SCAN, and a calculation can end in one that is up to 0.1 eV per atom above the lowest, with another gap and another ranking of the magnetic orders.", "The ground state's moments on uranium are the spins alone, without the orbital moments that spin–orbit coupling brings. The real moments on uranium, and their order, may be quite different, or they may vanish.", "r²SCAN puts the filled 5f levels of uranium too high and the empty ones too low, so the real gap may be much wider than r²SCAN's.", "r²SCAN+rVV10 can choose the wrong magnetic order, or give one to a crystal that really has none."], "caution": "Some of these results are doubtful; see the notes after them.", "structure": {"cell": {"a": 6.926, "b": 4.141, "c": 8.058, "beta": 107.24}, "sites": [["Tl", "1a", 0, 0, 0], ["Tl", "1e", 0.5, 0.5, 0], ["Mg", "1f", 0, 0.5, 0.5], ["U", "1g", 0.5, 0, 0.5], ["Se", "2m", 0.2298, 0, 0.6969], ["Se", "2n", 0.2601, 0.5, 0.2935]], "relaxed_in": "r²SCAN+rVV10", "starting_structure": "a calculated one from the Alexandria database"}, "values": {"band_gap_eV": 1.67, "gap_type": "indirect", "least_direct_gap_eV": 1.86, "band_gap_with_spin_orbit_eV": null}, "ground_state": {"method": "r²SCAN+rVV10", "program": "dft", "energy_above_hull_meV_per_atom": 18, "band_gap_eV": 0.48, "band_gap_with_spin_orbit_eV": 0.0, "magnetic_order": "antiferromagnetic"}, "notes_on_the_results": {"notes": ["HSE06's state is the lower of two that were found with the d or f orbitals filled differently, by 1 meV per atom."]}, "run_times": {"this_property": ["HSE06 single point with band energies, 2 runs (16 atoms, 18 k-points, bands at 9 k-points, spin-polarised): 24 to 45 min each on 16 vCPUs (Intel Xeon).", "PBEsol+U single point, 3 runs (16 atoms, 8 k-points, spin-polarised): 14 s to 9.1 min each on 4 vCPUs (Intel Xeon), summing to 11 min.", "PBEsol+U search for the lowest filling of the orbitals (16 atoms, 8 k-points, spin-polarised, light settings): 21 min on 4 vCPUs (Intel Xeon).", "Together these used 21 vCPU-hours."]}}